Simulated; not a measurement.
{"formula": "C10H8B2N4F4", "space_group": "C2/m", "property": "electric field gradients and quadrupole couplings", "method": {"name": "r²SCAN+rVV10", "program": "dft", "known_error": "In our tests on 74 crystals, 83 quadrupole couplings of various elements lay typically 10% from the measured ones, and within 25% four times in five, though small ones can be far off."}, "notes": ["The gradients are for atoms at rest. Vzz is the tensor's principal value of largest size. A coupling is the size of eQVzz/h, for the isotope's tabulated quadrupole moment Q (Stone, IAEA, INDC(NDS)-0833, 2021). A site's number counts its element's sites in the structure's order.", "Our tests had no ²H, and no ¹⁴N in a molecule. Where water or a CH₃, NH₃ or NH₄ group turns, a measured coupling is an average, and can be far smaller."], "caution": "Some of these results are doubtful; see the notes after them.", "values": {"sites": {"C1": {"Vzz_1e21_V_per_m2": 3.48, "asymmetry": 0.9}, "C2": {"Vzz_1e21_V_per_m2": -1.69, "asymmetry": 0.78}, "C3": {"Vzz_1e21_V_per_m2": 2.51, "asymmetry": 0.26}, "C4": {"Vzz_1e21_V_per_m2": -2.83, "asymmetry": 0.58}, "C5": {"Vzz_1e21_V_per_m2": 1.72, "asymmetry": 0.24}, "H1": {"Vzz_1e21_V_per_m2": 2.72, "asymmetry": 0.1, "isotope": "2H", "quadrupole_coupling_size_MHz": 0.188, "highest_NQR_line_MHz": 0.145}, "H2": {"Vzz_1e21_V_per_m2": 2.96, "asymmetry": 0.07, "isotope": "2H", "quadrupole_coupling_size_MHz": 0.204, "highest_NQR_line_MHz": 0.157}, "H3": {"Vzz_1e21_V_per_m2": 2.95, "asymmetry": 0.09, "isotope": "2H", "quadrupole_coupling_size_MHz": 0.204, "highest_NQR_line_MHz": 0.157}, "H4": {"Vzz_1e21_V_per_m2": 3.04, "asymmetry": 0.07, "isotope": "2H", "quadrupole_coupling_size_MHz": 0.21, "highest_NQR_line_MHz": 0.161}, "B": {"Vzz_1e21_V_per_m2": -0.5, "asymmetry": 0.86, "Vzz_axis": "towards a neighbouring N", "isotope": "11B", "quadrupole_coupling_size_MHz": 0.495, "highest_NQR_line_MHz": 0.276}, "N1": {"Vzz_1e21_V_per_m2": 7.98, "asymmetry": 0.3, "isotope": "14N", "quadrupole_coupling_size_MHz": 3.94, "highest_NQR_line_MHz": 3.25}, "N2": {"Vzz_1e21_V_per_m2": 3.73, "asymmetry": 0.52, "isotope": "14N", "quadrupole_coupling_size_MHz": 1.84, "highest_NQR_line_MHz": 1.62}, "F": {"Vzz_1e21_V_per_m2": 14.8, "asymmetry": 0.04}}}, "structure": {"cell": {"a": 12.081, "b": 6.543, "c": 6.919, "beta": 106.14}, "sites": [["C", "4i", 0.094, 0, 0.3464], ["C", "4i", 0.2034, 0, 0.4797], ["C", "4i", 0.3116, 0, 0.442], ["C", "4i", 0.3333, 0, 0.7752], ["C", "4i", 0.3933, 0, 0.6292], ["H", "4i", 0.0842, 0, 0.186], ["H", "4i", 0.3246, 0, 0.2938], ["H", "4i", 0.3661, 0, 0.9367], ["H", "4i", 0.4858, 0, 0.6611], ["B", "4i", 0.1201, 0, 0.7804], ["N", "4i", 0.0031, 0, 0.6012], ["N", "4i", 0.2192, 0, 0.6853], ["F", "8j", 0.1195, 0.1729, 0.8965]], "relaxed_in": "r²SCAN+rVV10", "starting_structure": "a measured one from the Crystallography Open Database"}, "ground_state": {"method": "r²SCAN+rVV10", "program": "dft", "energy_above_hull_meV_per_atom": 237, "magnetic_order": "none"}, "notes_on_the_results": {"notes": ["By Löwdin's projections, B's p orbital along the axis of Vzz holds 0.62 electrons, and the two across it 0.54 each on average. These counts move charge from anions to cations, so they compare only between sites with like neighbours, and to about 0.03 electron. In our tests an imbalance of under 0.2 electron followed the gradient poorly.", "Where the asymmetry is near 1, Vzz's sign and axis say little.", "The remaining notes are on the crystal's structure and ground state.", "In our tests on crystals of molecules, so narrow a gap in r²SCAN+rVV10 was typically 25 to 40% narrower than HSE06's, which may itself be too narrow."]}, "run_times": {"this_property": ["r²SCAN+rVV10 single point with electric field gradients (28 atoms, 144 k-points): 8 s on 16 vCPUs (AMD EPYC).", "r²SCAN+rVV10 single point (28 atoms, 144 k-points): 11 s on 16 vCPUs (AMD EPYC).", "Together these used 5.1 vCPU-minutes."]}}